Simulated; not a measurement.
{"formula": "Na4SnO3", "space_group": "Cc", "property": "Seebeck coefficient against doping and temperature", "of": {"carriers": "holes"}, "method": {"name": "Boltzmann equation at a constant relaxation time, on HSE06's bands with spin–orbit coupling, as our own script fitted them to its levels and r²SCAN's", "program": "The DFT code and BoltzTraP2 26.3.1", "known_error": "In our only tests with gaps over 1 eV in r²SCAN, on three oxides and TiCoSb, whose gaps reach 2.2 eV, it fell short of all 14 measured coefficients, typically by a third. Our checks add no k-points between the lines that a note describes, so a value can occasionally be off by several times what they show, above all where many bands cross near an edge, as in a supercell."}, "notes": ["Each mass is that of one parabolic band with as many holes and the same conductivity or Seebeck coefficient.", "The values without an axis are for grains of all orientations side by side. In so low a symmetry the axes are the conductivity's principal ones, which are found anew at each doping and temperature.", "While one sign of carrier conducts, the coefficient depends on how the relaxation time changes with energy, and not on its length. The second set of values has scattering in proportion to the density of states, which in doped crystals missed measurements by more, nearly always falling short, and sometimes had the wrong sign.", "The highest power factor is sought among the dopings of 10¹⁷ to 10²¹ per cm³ that give the coefficient the carriers' own sign, and leave the Fermi level within 0.5 eV of the gap.", "Doping only moves the Fermi level in the static crystal's bands, which is crude at 10²¹ per cm³. Phonon drag and polarons are left out, and whether the crystal can be so doped or so heated isn't calculated.", "The remaining notes are on the crystal's structure and ground state.", "The gap in r²SCAN is typically 20 to 30% too narrow, by our tests."], "values": {"net_doping_per_cm3": [1e+18, 1e+19, 1e+20, 1e+21], "seebeck_coefficient_microvolt_per_K": {"300 K": [605, 408, 218, 73], "600 K": [697, 499, 303, 122], "900 K": [737, 539, 341, 148]}, "seebeck_coefficient_with_scattering_by_density_of_states_microvolt_per_K": {"300 K": [544, 347, 159, 25], "600 K": [636, 438, 243, 76], "900 K": [689, 490, 294, 112]}, "seebeck_coefficient_by_axis_microvolt_per_K": {"best conducting": {"300 K": [601, 404, 213, 59], "600 K": [683, 485, 288, 104], "900 K": [720, 522, 324, 165]}, "second": {"300 K": [614, 417, 230, 92], "600 K": [717, 519, 324, 142], "900 K": [757, 558, 360, 129]}, "third": {"300 K": [588, 391, 202, 61], "600 K": [680, 482, 286, 110], "900 K": [729, 531, 334, 147]}}, "conductivity_over_relaxation_time_1e18_per_ohm_m_s": {"300 K": [0.014, 0.14, 1.4, 11], "600 K": [0.012, 0.12, 1.1, 9.3], "900 K": [0.0092, 0.092, 0.91, 7.8]}, "conductivity_over_relaxation_time_by_axis_1e18_per_ohm_m_s": {"best conducting": {"300 K": [0.024, 0.24, 2.4, 17], "600 K": [0.018, 0.18, 1.7, 13], "900 K": [0.013, 0.13, 1.3, 11]}, "second": {"300 K": [0.016, 0.16, 1.6, 14], "600 K": [0.014, 0.14, 1.4, 13], "900 K": [0.013, 0.13, 1.2, 10]}, "third": {"300 K": [0.0033, 0.033, 0.31, 2.0], "600 K": [0.0023, 0.023, 0.22, 1.6], "900 K": [0.0017, 0.017, 0.17, 1.4]}}, "fermi_level_below_the_valence_band_top_eV": {"300 K": [-0.12, -0.06, 0.01, 0.12], "600 K": [-0.3, -0.18, -0.05, 0.1], "900 K": [-0.5, -0.32, -0.14, 0.07]}, "conductivity_mass_in_electron_masses": {"300 K": [1.9, 2.0, 2.0, 2.6], "600 K": [2.4, 2.5, 2.5, 3.0], "900 K": [3.1, 3.1, 3.1, 3.6]}, "seebeck_mass_in_electron_masses": {"300 K": [2.4, 2.4, 2.4, 2.5], "600 K": [2.4, 2.4, 2.4, 2.3], "900 K": [2.2, 2.2, 2.2, 2.0]}, "highest_power_factor_over_relaxation_time_1e10_W_per_m_K2_s": {"300 K": 7.9, "600 K": 15, "900 K": 18}, "doping_at_that_power_factor_per_cm3": {"300 K": 3e+20, "600 K": 5e+20, "900 K": 6e+20}, "seebeck_coefficient_at_that_power_factor_microvolt_per_K": {"300 K": 140, "600 K": 170, "900 K": 186}, "gap_of_these_bands_eV": 2.62}, "structure": {"cell": {"a": 5.785, "b": 16.627, "c": 5.852, "beta": 110.08}, "sites": [["Na", "4a", 0, 0.0338, 0], ["Na", "4a", 0.017, 0.4565, 0.0328], ["Na", "4a", 0.0184, 0.2467, 0.0049], ["Na", "4a", 0.4681, 0.3591, 0.0601], ["Sn", "4a", 0.0209, 0.3574, 0.5039], ["O", "4a", 0.222, 0.3396, 0.283], ["O", "4a", 0.2541, 0.4343, 0.7408], ["O", "4a", 0.2773, 0.0623, 0.7907]], "relaxed_in": "r²SCAN", "starting_structure": "a calculated one from the Materials Project"}, "ground_state": {"method": "r²SCAN", "program": "dft", "energy_above_hull_meV_per_atom": 0, "magnetic_order": "none"}, "notes_on_the_results": {"notes": ["The bands are r²SCAN's, corrected by a fit to HSE06's own levels at 38 k-points. Near the edges the fit misses a point that is left out of it by about 2 meV, on average.", "The bands have a gap of 2.62 eV, against a gap of 2.13 eV in r²SCAN with spin–orbit coupling.", "Within 0.3 eV of their top, the valence bands have maxima at Γ (one valley).", "The sums count the calculated bands' states within 1.2 eV of the band edges, with BoltzTraP2's limit on the Fermi function's argument (fd._FD_XMAX) set to 60. For the second set, our script finds the mean squared velocity at each energy in bins of 0.005 meV, on up to eight randomly shifted k-meshes.", "BoltzTraP2 interpolated the bands from 599 k-points that symmetry leaves distinct, and misses further points near the edges by about 1 meV. The crystal's lattice planes lie up to 8.3 Å apart, so each k-point near a band edge was put on a line of 12 across the zone, at right angles to those planes. As a check, the sums were repeated with lines of half as many, and with a Fourier series that is smoother from one line to the next, each time with other random shifts. That changes the given tables of Seebeck coefficients and conductivities by 2% or less, with a coefficient's size taken as at least 86 μV/K and at most 500."]}, "run_times": {"this_property": ["r²SCAN+SOC single point with band energies, 5 runs (16 atoms, 40 k-points): from 14 s (bands at 8 k-points) to 53 s (bands at 90 k-points) on 16 vCPUs (AMD EPYC), summing to 2.7 min.", "Gaussian-process model of a hybrid's correction to the bands, 3 runs: 1 to 3 s each on 4 vCPUs, summing to 5 s.", "HSE06+SOC single point with band energies, 2 runs (16 atoms, 15 k-points, light settings): 2.2 min (bands at 12 k-points) and 2.7 min (bands at 18 k-points) on 16 vCPUs (AMD EPYC).", "r²SCAN+SOC single point with band energies, 4 runs (16 atoms, 40 k-points): from 55 s to 2.4 min (both of those: bands at 103 k-points) on 16 vCPUs (Intel Xeon), summing to 6.8 min.", "BoltzTraP2, band interpolation and Boltzmann transport, 3 runs (16 atoms, 10 bands): from 15 s to 17 s (both of those: 599 irreducible k-points) on 4 vCPUs (AMD EPYC), summing to 49 s.", "BoltzTraP2, band interpolation and search for valleys (16 atoms, 10 bands, 192 irreducible k-points): 3 s on 4 vCPUs (AMD EPYC).", "Together these used 3.9 vCPU-hours."]}}